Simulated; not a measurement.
{"formula": "La2Ir2Au", "space_group": "Immm", "property": "Mössbauer parameters", "of": {"nucleus": "193Ir"}, "method": {"name": "r²SCAN", "program": "dft", "known_error": "These runs use's own PAW data, which differ from the ground state's."}, "notes": ["Spin–orbit coupling is left out, which can move the gradients at and beside Ir and Au. In our tests it moved some heavy elements' by next to nothing, and Bi's in Bi₂Se₃ by over half."], "values": {"sites": {"Ir": {"isomer_shift_mm_per_s": 1.51, "quadrupole_splitting_mm_per_s": 5.13, "Vzz_1e21_V_per_m2": 31.8, "asymmetry": 0.53, "Vzz_axis": "along c"}}}, "structure": {"cell": {"a": 4.606, "b": 5.826, "c": 8.432}, "sites": [["La", "4i", 0, 0, 0.2931], ["Ir", "4g", 0, 0.2754, 0], ["Au", "2b", 0, 0.5, 0.5]], "relaxed_in": "r²SCAN", "starting_structure": "a guess, made by putting other elements into a known structure and scaling its cell"}, "ground_state": {"method": "r²SCAN", "program": "dft", "energy_above_hull_meV_per_atom": 88, "magnetic_order": "none"}, "notes_on_the_results": {"notes": ["The parameters are for atoms at rest. Velocities are for the γ ray of 73 keV. The splitting has the sign of eQVzz, for the ground level's tabulated quadrupole moment Q of +751 mb (Stone, IAEA, INDC(NDS)-0833, 2021).", "By Löwdin's projections in the DFT code, Ir's d orbitals hold 8.11 electrons, and dxy + dx²−y² − (dxz + dyz)/2 − dz² is −0.14, with z along the axis of Vzz. These counts move charge from anions to cations, so they compare only between sites with like neighbours, and to about 0.03 electron. A positive imbalance makes Vzz more positive, but uneven p orbitals, which aren't counted, often outweigh it.", "The isomer shift is against Ir metal, from the density at the nucleus by a straight line that is fitted to the measured shifts of 7 sites. So few sites make the known error itself unsure, and five of them are complex ions, which we calculated in salts of our own choice."]}, "run_times": {"this_property": ["r²SCAN single point with electric field gradients (5 atoms, 3,456 k-points): 72 s on 4 vCPUs (Intel Xeon).", "r²SCAN single point with electric field gradients on a coarser k-mesh as a check (5 atoms, 1,600 k-points): 46 s on 4 vCPUs (Intel Xeon).", "r²SCAN single point (5 atoms, 864 k-points): 31 s on 4 vCPUs (AMD EPYC).", "Together these used 9.9 vCPU-minutes."]}}